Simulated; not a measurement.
{"formula": "Bi(HSeO3)(SeO3)", "space_group": "Cc", "property": "point defect", "of": {"defect": "Pb on Bi's site"}, "method": {"name": "DD-RSH-CAM supercell at one k-point, with the atoms held where r²SCAN+rVV10 left them after a search in PBEsol, and corrected for its size", "program": "VASP 6.6.1, with our DFT code for the band gap and the permittivities, and pydefect 0.10.1 for the correction", "known_error": "Four deep acceptors' levels were 0.4 to 1.2 eV deeper than measured."}, "notes": ["Charges from +1 to −1 were calculated, in a supercell of 120 atoms whose images lie 11.0 Å apart. There, at one k-point, VASP relaxed seven defect structures with PBEsol, and then, with r²SCAN+rVV10, the best at each charge that the defect held. A relaxation stops, often at its first step in the second functional, once it is predicted to gain under 4 meV more in the first or 8 meV in the second, and that gain is counted. One that runs out of steps may have up to 50 meV left. The size correction (after Kumagai and Oba) uses a static permittivity of 8.6 to 18.9 by axis.", "VASP then ran DD-RSH-CAM on four of the defect's structures and on the perfect cell, with the atoms held. Those are the states that were stable in r²SCAN or might become so, and the hybrid hasn't tested any other charge. The valence-band top is the perfect cell's highest level, moved by r²SCAN's step from its k-point to the true top, and the gap of 6.2 eV is DD-RSH-CAM's by our DFT code. These values leave out spin–orbit coupling, which narrows the ground state's gap by 0.75 eV. DD-RSH-CAM's share of exact exchange falls from 100% at short range to 26% at long range, which is the inverse of the crystal's electronic permittivity, and is half way between at 0.4 Å.", "Spin–orbit coupling is left out, and could move a level in the 6p shell of Pb by half an eV or more, though hardly one in its 6s shell.", "Only the nearest neighbours are listed, so longer bonds may be left out.", "In our tests on nine oxides of Zn, Cd or main-group metals, DD-RSH-CAM's gap was always wider than the measured one, by 0.7 eV on average. So this gap may be too wide, and levels may lie nearer one edge or both than is given.", "The remaining notes are on the crystal's structure and ground state.", "Without spin–orbit coupling, a wide gap in r²SCAN+rVV10 of an oxide of Bi is typically within about 10% of the measured edge of absorption.", "With spin–orbit coupling a gap in r²SCAN+rVV10 is usually too narrow, so it needn't be nearer the real one than the gap without."], "caution": "The crystal's structure or ground state is in some doubt; see the notes after the results.", "structure": {"cell": {"a": 5.483, "b": 7.547, "c": 13.939, "beta": 89.24}, "sites": [["Bi", "4a", 0, 0.1936, 0], ["H", "4a", -0.0843, 0.1082, 0.7994], ["Se", "4a", 0.456, 0.0667, 0.1404], ["Se", "4a", 0.478, 0.3081, 0.822], ["O", "4a", 0.2599, 0.2468, 0.3576], ["O", "4a", 0.2215, 0.3257, 0.6235], ["O", "4a", 0.3267, 0.3543, 0.9256], ["O", "4a", 0.2435, 0.2313, 0.1299], ["O", "4a", 0.4093, -0.0261, 0.0276], ["O", "4a", 0.5592, 0.5278, 0.789]], "relaxed_in": "r²SCAN+rVV10", "starting_structure": "a calculated one from the Materials Project"}, "values": {"host_band_gap_eV": 6.18, "stable_charges": [1, -1], "further_charges_may_be_stable": true, "transition_levels": [{"charges": "+1/-1", "above_valence_band_eV": 1.91, "below_conduction_band_eV": 4.27}]}, "ground_state": {"method": "r²SCAN+rVV10", "program": "our DFT code", "energy_above_hull_meV_per_atom": 27, "magnetic_order": "none"}, "notes_on_the_results": {"notes": ["As the Fermi level rises through the gap, the defect's charge goes from +1 to −1. (+1/−1) lies 1.91 eV above the valence-band top and 4.27 eV below the conduction-band bottom. It takes more than one electron at once, but there the charge 0 lies 0.09 eV higher, so near that a negative U isn't shown.", "Counting from the valence-band top, the study from r²SCAN+rVV10's energies, in HSE06's gap of 4.9 eV, has (+1/0) unsettled at 0.84 eV; (0/−1) at 1.24 eV. That puts (0/−1) 3.63 eV below HSE06's conduction-band bottom.", "At a charge of −1, it has 7 O at 2.43 to 2.89 Å and 1 H at 2.93 Å, where Bi had 7 O at 2.21 to 2.93 Å and 1 H at 2.91 Å. At a charge of +1, it has 6 O at 2.19 to 2.27 Å, where Bi had 5 O at 2.21 to 2.44 Å, and one O atom has moved 0.7 Å towards the defect's site.", "At a charge of +1, DD-RSH-CAM leaves a force of 0.8 eV/Å, net of any in the perfect cell, on an atom, so that state might gain up to some tenths of an eV by relaxing. The study in r²SCAN traps a hole 1.24 eV from the valence-band top, at a charge of 0. Methods can differ by half an eV or more on such a carrier, even on one structure.", "The remaining notes are on the crystal's structure and ground state.", "The crystal's relaxation moved far from the starting structure."]}, "run_times": {"this_property": ["Our DFT code, r²SCAN DFPT permittivity and Born charges with their ground state (20 atoms, 30 k-points, 144-point k-mesh for the field's response in a reduced basis): 68 s on one H100 GPU.", "Our DFT code, RPA@r²SCAN dielectric matrix at one q-point with its ground state (20 atoms, 3 k-points, 1,203 empty bands, 150 eV screening cutoff): 89 s on 16 vCPUs (Intel Xeon).", "Our DFT code, DD-RSH-CAM single point (20 atoms, 30 k-points): 8.7 min on 16 vCPUs (AMD EPYC).", "Our DFT code, DD-RSH-CAM's screened stand-in single point with band energies (20 atoms, 30 k-points, bands at 4 k-points): 17 min on 16 vCPUs (AMD EPYC).", "Our DFT code, r²SCAN single point (20 atoms, 30 k-points): 12 s on 4 vCPUs (Intel Xeon).", "Our DFT code, r²SCAN single point (20 atoms, 144 k-points): 11 s on 16 vCPUs (Intel Xeon).", "Our DFT code, r²SCAN single point with band energies, 2 runs (20 atoms, 30 k-points): 17 s (bands at 45 k-points) and 68 s (bands at 79 k-points) on 16 vCPUs (Intel Xeon).", "Our DFT code, r²SCAN single point with band energies, 2 runs (20 atoms): 22 s (30 k-points, bands at 15 k-points) and 26 s (72 k-points, bands at 4 k-points) on 4 vCPUs (Intel Xeon).", "Our DFT code, HSE06 single point with band energies (20 atoms, 30 k-points, bands at 4 k-points): 14 min on 16 vCPUs (Intel Xeon).", "Our DFT code, r²SCAN DFPT Γ-point phonons, permittivity and Born charges with their ground state (20 atoms, 30 k-points, 144-point k-mesh for the field's response in a reduced basis): 16 min on 16 vCPUs (Intel Xeon).", "pydefect, finite-size charge corrections, 15 runs: 2 to 5 s each on 4 vCPUs (Intel Xeon), summing to 48 s.", "Its runs, timed or not, include those on the perfect crystal, and the semilocal search for the defect's structures."]}}